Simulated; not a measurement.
{"formula": "YCuS2", "space_group": "Pnma", "property": "phonon spectrum", "method": {"name": "harmonic phonons by finite displacements in r²SCAN", "program": "The DFT code for the forces and phonopy 4.13 for the interpolation, with our own scripts for the force constants and sums", "known_error": "In our tests of r²SCAN on insulators without moments, the highest optical frequency at Γ, without any longitudinal shift, was typically 1.3% from the measured one (91 crystals) and the entropy at 298 K 1.2% (62), with nine in ten within about 6 and 4%, but one soft polar mode was 30% too low."}, "notes": ["The force constants are from frozen waves at 12 distinct wavevectors, on a superlattice that is at least 12 Å across.", "The LO–TO splitting is from Born charges and ε∞ found by perturbation theory with r²SCAN.", "The optical frequencies at Γ are without the shift of the longitudinal modes.", "The sums over the modes are given whether or not the crystal survives to each temperature, and leave out anharmonicity and thermal expansion.", "An instability between the calculated wavevectors could be missed, as could a weak one to a uniform strain.", "The Debye temperature is that of a Debye spectrum with the same mean frequency, and can lie far from the usual one, which rests on the sound waves.", "The dispersion's lines are in the reciprocal axes of the conventional cell, and run from Γ up to the wave that doubles the primitive cell. A point with * is interpolated, which is least sure for the lowest branches, and can make a real mode imaginary. At ζ = 0 the longitudinal modes have their shift for that direction.", "Wavevectors q are in the reciprocal axes of the conventional cell.", "The remaining notes are on the crystal's structure and ground state.", "r²SCAN puts Cu's and Ag's filled d levels too high, so such a compound's gap is typically 0.6 to 1.1 eV too narrow, and can close."], "values": {"has_imaginary_modes": false, "highest_frequency_cm-1": 374, "optical_frequencies_at_gamma_cm-1": [38, 62, 67, 71, 74, 76, 76, 77, 78, 84, 85, 90, 91, 97, 100, 125, 132, 138, 162, 175, 177, 203, 205, 210, 216, 225, 228, 232, 233, 234, 240, 240, 240, 244, 245, 246, 246, 259, 281, 316, 317, 325, 325, 343, 373], "highest_longitudinal_frequency_at_gamma_cm-1": 374, "frequencies_at_zone_boundary_cm-1": {"q = (1/2, 0, 0)": [26, 26, 37, 37, 58, 58, 72, 72, 75, 75, 77, 77, 88, 88, 89, 89, 99, 99, 118, 118, 165, 165, 170, 170, 204, 204, 220, 220, 233, 233, 233, 233, 240, 240, 241, 241, 246, 246, 246, 246, 281, 281, 317, 317, 325, 325, 374, 374], "q = (0, 0, 1/2)": [46, 46, 55, 55, 60, 60, 67, 67, 84, 84, 86, 86, 88, 88, 89, 89, 103, 103, 123, 123, 149, 149, 172, 172, 208, 208, 210, 210, 225, 225, 231, 231, 240, 240, 241, 241, 248, 248, 256, 256, 265, 265, 319, 319, 339, 339, 343, 343], "q = (1/2, 0, 1/2)": [46, 46, 56, 56, 60, 60, 67, 67, 84, 84, 85, 85, 88, 88, 90, 90, 105, 105, 119, 119, 155, 155, 169, 169, 208, 208, 210, 210, 225, 225, 230, 230, 240, 240, 243, 243, 248, 248, 253, 253, 266, 266, 319, 319, 340, 340, 341, 341], "q = (0, 1/2, 1/2)": [70, 70, 75, 75, 81, 81, 83, 83, 88, 88, 90, 90, 97, 97, 97, 97, 108, 108, 127, 127, 178, 178, 190, 190, 216, 216, 220, 220, 234, 234, 235, 235, 246, 246, 253, 253, 272, 272, 279, 279, 291, 291, 300, 300, 323, 323, 327, 327], "q = (0, 1/2, 0)": [73, 73, 74, 74, 79, 79, 83, 83, 86, 86, 91, 91, 100, 100, 102, 102, 103, 103, 127, 127, 178, 178, 191, 191, 216, 216, 223, 223, 237, 237, 237, 237, 258, 258, 260, 260, 272, 272, 275, 275, 295, 295, 299, 299, 323, 323, 326, 326], "q = (1/2, 1/2, 1/2)": [73, 73, 73, 73, 82, 82, 82, 82, 88, 88, 88, 88, 97, 97, 97, 97, 117, 117, 117, 117, 184, 184, 184, 184, 218, 218, 218, 218, 234, 234, 234, 234, 249, 249, 249, 249, 277, 277, 277, 277, 295, 295, 295, 295, 325, 325, 325, 325], "q = (1/2, 1/2, 0)": [74, 74, 74, 74, 81, 81, 81, 81, 88, 88, 88, 88, 99, 99, 99, 99, 117, 117, 117, 117, 186, 186, 186, 186, 219, 219, 219, 219, 237, 237, 237, 237, 260, 260, 260, 260, 273, 273, 273, 273, 296, 296, 296, 296, 325, 325, 325, 325]}, "dispersion_cm-1": {"(ζ, 0, 0)": {"ζ = 0": [0, 0, 0, 38, 62, 68, 71, 74, 76, 76, 77, 78, 84, 85, 90, 91, 97, 105, 125, 132, 138, 162, 176, 177, 203, 205, 216, 225, 228, 232, 233, 234, 240, 240, 240, 244, 244, 245, 246, 247, 281, 282, 316, 317, 325, 325, 373, 374], "ζ = 1/4*": [14, 19, 31, 35, 53, 71, 71, 73, 73, 76, 77, 77, 86, 86, 90, 90, 97, 109, 110, 128, 151, 165, 174, 175, 204, 205, 217, 223, 230, 233, 233, 234, 240, 240, 240, 243, 245, 245, 246, 247, 281, 281, 316, 317, 325, 325, 373, 374], "ζ = 1/2": [26, 26, 37, 37, 58, 58, 72, 72, 75, 75, 77, 77, 88, 88, 89, 89, 99, 99, 118, 118, 165, 165, 170, 170, 204, 204, 220, 220, 233, 233, 233, 233, 240, 240, 241, 241, 246, 246, 246, 246, 281, 281, 317, 317, 325, 325, 374, 374]}, "(0, ζ, 0)": {"ζ = 0": [0, 0, 0, 38, 62, 67, 71, 74, 76, 76, 77, 78, 84, 85, 90, 91, 97, 100, 125, 132, 138, 162, 175, 177, 205, 211, 216, 225, 228, 231, 232, 233, 234, 240, 240, 244, 245, 246, 246, 259, 281, 311, 316, 317, 325, 325, 343, 373], "ζ = 1/4": [50, 52, 70, 70, 71, 71, 76, 77, 81, 83, 83, 89, 94, 95, 96, 102, 117, 123, 125, 134, 161, 161, 161, 166, 213, 214, 222, 226, 230, 234, 235, 243, 247, 249, 249, 252, 253, 257, 263, 277, 291, 297, 311, 313, 323, 323, 335, 344], "ζ = 1/2": [73, 73, 74, 74, 79, 79, 83, 83, 86, 86, 91, 91, 100, 100, 102, 102, 103, 103, 127, 127, 178, 178, 191, 191, 216, 216, 223, 223, 237, 237, 237, 237, 258, 258, 260, 260, 272, 272, 275, 275, 295, 295, 299, 299, 323, 323, 326, 326]}, "(0, 0, ζ)": {"ζ = 0": [0, 0, 0, 38, 62, 67, 71, 74, 76, 77, 78, 78, 84, 85, 90, 91, 97, 100, 127, 132, 138, 162, 175, 177, 203, 205, 211, 216, 228, 232, 233, 234, 235, 240, 240, 244, 245, 246, 246, 259, 260, 295, 316, 317, 325, 343, 351, 373], "ζ = 1/4*": [28, 40, 42, 49, 65, 66, 67, 70, 74, 79, 80, 83, 87, 89, 89, 89, 95, 101, 119, 135, 142, 155, 174, 175, 206, 208, 209, 214, 227, 229, 230, 232, 238, 239, 242, 243, 245, 248, 253, 259, 259, 281, 317, 318, 334, 341, 348, 358], "ζ = 1/2": [46, 46, 55, 55, 60, 60, 67, 67, 84, 84, 86, 86, 88, 88, 89, 89, 103, 103, 123, 123, 149, 149, 172, 172, 208, 208, 210, 210, 225, 225, 231, 231, 240, 240, 241, 241, 248, 248, 256, 256, 265, 265, 319, 319, 339, 339, 343, 343]}}, "density_of_states": {"bin_width_cm-1": 20, "percent_of_modes": [0, 1, 3, 12, 17, 5, 4, 2, 5, 1, 6, 11, 11, 6, 4, 4, 7, 1, 0]}, "mean_frequency_cm-1": 183, "mean_frequency_by_element_cm-1": {"Y": 143, "Cu": 101, "S": 244}, "debye_temperature_of_the_mean_frequency_K": 351, "widest_gap_cm-1": 12, "branch_groups": [{"branches": 24, "range_cm-1": [0, 191], "kinetic_energy_percent": {"Cu": 45, "Y": 41, "S": 14}}, {"branches": 24, "range_cm-1": [203, 374], "kinetic_energy_percent": {"S": 86}}], "zero_point_energy_meV_per_atom": 34.0, "vibrational_free_energy_meV_per_atom": {"50 K": 33, "100 K": 29, "200 K": 11, "298 K": -18, "600 K": -150, "1000 K": -384}, "vibrational_entropy_J_per_K_mol_atoms": {"50 K": 3.8, "100 K": 11.3, "200 K": 24.0, "298 K": 32.8, "600 K": 49.6, "1000 K": 62.1}, "isochoric_heat_capacity_J_per_K_mol_atoms": {"50 K": 7.2, "100 K": 14.7, "200 K": 21.2, "298 K": 23.1, "600 K": 24.5, "1000 K": 24.8}, "isochoric_specific_heat_at_298_K_J_per_g_K": 0.426, "mean_on_site_force_constant_N_per_m": {"Y": 131, "Cu": 48, "S": 122}, "rms_displacement_along_one_axis_at_298_K_Å": {"Y": 0.092, "Cu": 0.133, "S": 0.094}, "rms_displacement_along_one_axis_at_0_K_Å": {"Y": 0.041, "Cu": 0.056, "S": 0.051}, "rms_displacement_by_axis_at_298_K_Å": {"Y": {"a": 0.09, "b": 0.087, "c": 0.096}, "Cu": {"a": 0.134, "b": 0.145, "c": 0.119}, "S": {"a": 0.095, "b": 0.093, "c": 0.094}}}, "structure": {"cell": {"a": 13.454, "b": 3.946, "c": 6.245}, "sites": [["Y", "4c", 0.1345, 0.25, 0.0023], ["Cu", "4c", 0.4565, 0.25, 0.1218], ["S", "4c", 0.2979, 0.25, 0.2562], ["S", "4c", 0.4612, 0.25, 0.7461]], "relaxed_in": "r²SCAN", "starting_structure": "a measured one from the Crystallography Open Database"}, "ground_state": {"method": "r²SCAN", "program": "dft", "energy_above_hull_meV_per_atom": 0, "magnetic_order": "none"}, "notes_on_the_results": {"notes": ["The zone's boundary is listed only where a wave doubles the cell. The softest mode there has 38% of its kinetic energy on Y, 36% on Cu and 26% on S, and moves the atoms mostly along b. Cu moves furthest."]}, "run_times": {"this_property": ["r²SCAN single point (16 atoms, 96 k-points): 27 s on 4 vCPUs (AMD EPYC).", "r²SCAN single point, 64 runs: from 15 s (16 atoms, 96 k-points) to 46 s (32 atoms, 48 k-points) on 16 vCPUs (AMD EPYC), summing to 36 min.", "r²SCAN single point, 25 runs (64 atoms, 24 k-points): 55 to 88 s each on 16 vCPUs, summing to 29 min.", "r²SCAN DFPT permittivity and Born charges with their ground state (16 atoms, 48 k-points, further k-points of its own for the field's response): 52 s on 16 vCPUs (AMD EPYC).", "phonopy, phonon spectrum and thermal properties from given force constants (16 atoms): 3 s on 4 vCPUs (AMD EPYC).", "phonopy, phonon density of states from given force constants (16 atoms): 2 s on 4 vCPUs (AMD EPYC).", "phonopy, phonon dispersion from given force constants (16 atoms): 1 s on 4 vCPUs (AMD EPYC).", "Together these used 18 vCPU-hours."]}}